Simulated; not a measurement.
{"formula": "Y2Pt4AuGa3", "space_group": "P-4m2", "property": "electric field gradients and quadrupole couplings", "method": {"name": "r²SCAN", "program": "dft", "known_error": "These runs use's own PAW data, which differ from the ground state's."}, "notes": ["The gradients are for atoms at rest. Vzz is the tensor's principal value of largest size. A coupling is the size of eQVzz/h, for the isotope's tabulated quadrupole moment Q (Stone, IAEA, INDC(NDS)-0833, 2021). A site's number counts its element's sites in the structure's order.", "Spin–orbit coupling is left out, which can move the gradients at and beside Pt and Au. In our tests it moved some heavy elements' by next to nothing, and Bi's in Bi₂Se₃ by over half."], "structure": {"cell": {"a": 4.013, "c": 11.571}, "sites": [["Y", "2g", 0, 0.5, 0.2557], ["Pt", "1a", 0, 0, 0], ["Pt", "1b", 0.5, 0.5, 0], ["Pt", "2g", 0, 0.5, 0.6618], ["Au", "1c", 0.5, 0.5, 0.5], ["Ga", "1d", 0, 0, 0.5], ["Ga", "2g", 0, 0.5, 0.8711]], "relaxed_in": "r²SCAN", "starting_structure": "a calculated one from the Alexandria database"}, "values": {"sites": {"Y": {"Vzz_1e21_V_per_m2": 6.8, "asymmetry": 0.01}, "Pt1": {"Vzz_1e21_V_per_m2": 8.47, "asymmetry": 0.0}, "Pt2": {"Vzz_1e21_V_per_m2": 9.26, "asymmetry": 0.0}, "Pt3": {"Vzz_1e21_V_per_m2": -18.9, "asymmetry": 0.38}, "Au": {"Vzz_1e21_V_per_m2": -16.6, "asymmetry": 0.0, "Vzz_axis": "along c", "isotope": "197Au", "quadrupole_coupling_size_MHz": 219, "highest_NQR_line_MHz": 110}, "Ga1": {"Vzz_1e21_V_per_m2": -4.93, "asymmetry": 0.0, "isotope": "69Ga", "quadrupole_coupling_size_MHz": 20.4, "highest_NQR_line_MHz": 10.2}, "Ga2": {"Vzz_1e21_V_per_m2": -6.82, "asymmetry": 0.0, "isotope": "69Ga", "quadrupole_coupling_size_MHz": 28.2, "highest_NQR_line_MHz": 14.1}}}, "ground_state": {"method": "r²SCAN", "program": "dft", "energy_above_hull_meV_per_atom": 63, "magnetic_order": "none"}, "notes_on_the_results": {"notes": ["By Löwdin's projections in the DFT code, Au's d orbitals hold 9.62 electrons, and dxy + dx²−y² − (dxz + dyz)/2 − dz² is −0.02, with z along the axis of Vzz. These counts move charge from anions to cations, so they compare only between sites with like neighbours, and to about 0.03 electron. A positive imbalance makes Vzz more positive, but uneven p orbitals, which aren't counted, often outweigh it.", "The gradient at Pt1, Pt2 and Pt3 is what is left of large parts that cancel.", "The gradient at Au is less sure than the known error says. Those of linear gold(I) were 11 to 38% too small, and those of square-planar gold(III) up to 1.9 mm/s off, most of all where the measured one is near zero.", "At Y, Pt1, Pt2, Pt3, Ga1 and Ga2, a coarser mesh of k-points may change the gradient by up to a quarter, or by 0.04 × 10²¹ V/m² where it is small.", "We haven't compared a gradient at Pt1, Pt2 and Pt3 with measurement, so the known error doesn't cover it."]}, "run_times": {"this_property": ["r²SCAN single point with electric field gradients (10 atoms, 2,000 k-points): 3.8 min on 4 vCPUs (Intel Xeon).", "r²SCAN single point with electric field gradients on a coarser k-mesh as a check (10 atoms, 968 k-points): 2.4 min on 4 vCPUs (Intel Xeon).", "r²SCAN single point (10 atoms, 432 k-points): 81 s on 4 vCPUs (Intel Xeon).", "Together these used 30 vCPU-minutes."]}}